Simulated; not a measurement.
{"formula": "NiCoMnF6", "space_group": "P4_2nm", "property": "lattice thermal conductivity", "of": {"temperature_K": 300}, "method": {"name": "the phonons' Boltzmann equation with three-phonon, four-phonon and isotope scattering but none by spins, and wave-like tunnelling between branches, on forces from r²SCAN+U", "program": "The DFT code, phono3py 4.13 and FourPhonon 1.3, with our own scripts for the force constants", "known_error": "In our test of r²SCAN near 300 K on 44 crystals that are bonded in three dimensions, it lay typically 13% above single crystals' measured values and 50% above polycrystals', and one in ten was off by a factor of 2. None of those was a metal or a magnet, or held hydrogen."}, "notes": ["The crystal is taken as perfectly ordered, and any mixing of its elements on one kind of site, as in a solid solution, would usually lower the conductivity, and greatly if their masses differ widely.", "The conductivity is a mean over directions, for the perfect lattice as it is at 0 K, whether or not that survives to this temperature.", "The force constants were fitted to the forces in 78 randomly displaced supercells, with Born charges found by perturbation theory with PBEsol+U, on the crystal as relaxed in that, with a U of 3.32 eV on Co, 3.9 eV on Mn and 6.2 eV on Ni.", "The forces are those of the antiferromagnetic state that was calculated, at 0 K. Heat that the spins carry is left out, and so is their scattering of phonons. That scattering would lower the lattice's part, above all where the spins are disordered. In our test at 300 K, MnF₂, MnO and MnTe, and NiO and Fe₂O₃ with a U, came out at 0.7 to 1.4 times their measured conductivities, but Cr₂O₃ at 3.4 times.", "The strongest bonds set the cubic forces' share, which says little of a loosely held atom.", "The carriers' medians are weighted by the heat that each mode carries, and that of the free path needn't be the product of the other two. These medians follow whichever modes still carry the heat, so more scattering can raise them.", "Branches are counted from the lowest at each wavevector.", "The phonons' mesh has 405 wavevectors, and a listed mode's share of the heat is that of all its equivalent wavevectors together. The modes nearest Γ also stand for the longer waves that the mesh misses, so their shares, and those of the lowest frequencies, depend on the mesh.", "Tunnelling between branches is in the conductivity, and is left out of the shares of the heat and of the medians.", "An element's sites are numbered in the order in which the structure lists them.", "The heat capacity and the diffusivity too are the vibrations' alone.", "Wavevectors q are in the reciprocal axes of the conventional cell.", "The remaining notes are on the crystal's structure and ground state.", "In our tests on five chlorides and bromides, the gap in r²SCAN with a U was up to 1.5 eV too narrow. We have tested no fluoride, whose gap may be several eV too narrow.", "r²SCAN+U can choose the wrong magnetic order, or give one to a crystal that really has none."], "structure": {"cell": {"a": 4.753, "c": 9.537}, "sites": [["Ni", "2a", 0, 0, 0], ["Co", "2a", 0, 0, 0.334], ["Mn", "2a", 0, 0, 0.6665], ["F", "4c", 0.1892, 0.1892, 0.1642], ["F", "4c", 0.1987, 0.1987, 0.8402], ["F", "4c", 0.202, 0.202, 0.4963]], "relaxed_in": "r²SCAN+U (U = 2.4 eV on Ni, 2.3 eV on Co and 1.7 eV on Mn)", "starting_structure": "a calculated one from the Alexandria database"}, "values": {"conductivity_W_per_m_K": 7.7, "conductivity_by_axis_W_per_m_K": {"a": 6.9, "b": 6.9, "c": 9.3}, "isotopically_pure_conductivity_W_per_m_K": 7.8, "conductivity_in_100_nm_grains_W_per_m_K": 5.9, "conductivity_by_axis_within_one_100_nm_grain_W_per_m_K": {"a": 5.3, "b": 5.3, "c": 7.0}, "frequency_below_which_heat_is_carried_in_100_nm_grains_cm-1": {"50%": 91, "90%": 214}, "percent_of_heat_by_the_lowest_three_branches_in_100_nm_grains": 48, "lattice_thermal_diffusivity_mm2_per_s": 2.6, "isochoric_heat_capacity_MJ_per_m3_K": 2.97, "heat_carriers": {"median_free_path_nm": 20, "median_speed_km_per_s": 2.8, "median_lifetime_ps": 6.1, "percent_of_heat_capacity_that_carries_half_the_heat": 1.7}, "frequency_below_which_heat_is_carried_cm-1": {"50%": 76, "90%": 200}, "percent_of_heat_by_frequency_cm-1": {"0 to 50": 33, "50 to 100": 33, "100 to 150": 16, "150 to 200": 8, "200 to 250": 4, "250 to 300": 3, "over 300": 2}, "percent_of_heat_by_branch": {"1": 27, "2": 18, "3": 12, "4": 5, "5": 5, "6": 2, "7 to 54": 31}, "modes_that_carry_the_most_heat": [{"branch": 1, "at": "q = (1/9, 0, 1/5)", "equivalent_wavevectors": 8, "frequency_cm-1": 29, "speed_km_per_s": 2.8, "lifetime_ps": 56, "percent_of_heat": 3.6}, {"branch": 3, "at": "q = (0, 0, 1/5)", "equivalent_wavevectors": 2, "frequency_cm-1": 46, "speed_km_per_s": 6.5, "lifetime_ps": 33, "percent_of_heat": 3.2}, {"branch": 1, "at": "q = (1/9, 0, 0)", "equivalent_wavevectors": 4, "frequency_cm-1": 22, "speed_km_per_s": 2.8, "lifetime_ps": 70, "percent_of_heat": 2.9}, {"branch": 3, "at": "q = (1/9, 0, 0)", "equivalent_wavevectors": 4, "frequency_cm-1": 41, "speed_km_per_s": 5.2, "lifetime_ps": 17, "percent_of_heat": 2.3}, {"branch": 2, "at": "q = (1/9, 0, 0)", "equivalent_wavevectors": 4, "frequency_cm-1": 34, "speed_km_per_s": 4.3, "lifetime_ps": 24, "percent_of_heat": 2.3}, {"branch": 2, "at": "q = (1/9, 0, 1/5)", "equivalent_wavevectors": 8, "frequency_cm-1": 39, "speed_km_per_s": 3.9, "lifetime_ps": 17, "percent_of_heat": 2.2}, {"branch": 2, "at": "q = (1/9, 1/9, 1/5)", "equivalent_wavevectors": 8, "frequency_cm-1": 44, "speed_km_per_s": 3.5, "lifetime_ps": 23, "percent_of_heat": 2.1}, {"branch": 3, "at": "q = (1/9, 0, 1/5)", "equivalent_wavevectors": 8, "frequency_cm-1": 62, "speed_km_per_s": 5.7, "lifetime_ps": 7.2, "percent_of_heat": 2.0}], "heat_capacity_weighted_anharmonic_linewidth_percent_of_frequency": 2.3, "cubic_forces_at_classical_thermal_displacements_percent_of_harmonic": 23, "four_phonon_percent_of_heat_carrying_phonons_scattering": 11, "tunnelling_percent_of_conductivity": 9}, "ground_state": {"method": "r²SCAN+U", "program": "dft", "energy_above_hull_meV_per_atom": 3, "magnetic_order": "antiferromagnetic"}, "notes_on_the_results": {"notes": ["The conductivity would be 12% higher without four-phonon scattering, and unchanged in the relaxation-time approximation.", "Our own correction for the longest sound waves, which phono3py's mesh samples poorly, gives 10% of the conductivity.", "The grains' walls are taken to scatter every phonon. The conductivity in grains includes 0.71 W/(m K) of tunnelling, which was calculated again with the walls' scattering added to the modes' widths. The values by axis within one grain include tunnelling.", "Tunnelling isn't calculated again for the mean values without four-phonon scattering and with one isotope of each element, but is held at 0.71 W/(m K).", "By the fitted force constants, the lowest optical mode at Γ is 54 cm⁻¹, moving the atoms mostly perpendicular to c, with 100% of its kinetic energy on F (35% on F1 and 34% on F3); and the lowest mode of the waves that double the cell, at Z, is 48 cm⁻¹, moving the atoms mostly perpendicular to c, with 37% of its kinetic energy on F (14% on F2 and 13% on F3), 24% on Mn, 19% on Ni and 19% on Co. A mode can be low because its atoms are heavy, so these shares needn't show which atom is held most loosely.", "A separate calculation of its harmonic spectrum, by frozen waves, found no imaginary mode at its own wavevectors."]}, "run_times": {"this_property": ["Drawing of randomly displaced supercells: 2 s on 4 vCPUs (AMD EPYC).", "r²SCAN+U single point, 82 runs (spin-polarised): from 33 s (54 atoms, 2×2×2 k-mesh) to 2.8 min (90 atoms, 2×2×2 k-mesh) on 16 vCPUs (AMD EPYC), summing to 2.0 h.", "PBEsol+U single point, 5 runs (18 atoms, spin-polarised): from 17 s (32 k-points, light settings) to 59 s (192 k-points) on 4 vCPUs (AMD EPYC), summing to 2.3 min.", "PBEsol+U search for the lowest filling of the orbitals, 2 runs (18 atoms, 18 k-points, spin-polarised, light settings): 16 to 53 s each on 4 vCPUs (AMD EPYC).", "PBEsol+U relaxation (18 atoms, 75 k-points, spin-polarised, 4 steps): 15 s on 16 vCPUs (AMD EPYC).", "PBEsol+U single point with band energies, 2 runs (18 atoms, 192 k-points, spin-polarised): 22 s (bands at 66 k-points) and 22 s (bands at 70 k-points) on 16 vCPUs (AMD EPYC).", "PBEsol+U DFPT permittivity and Born charges with their ground state (18 atoms, 75 k-points, further k-points of its own for the field's response, spin-polarised): 98 s on 16 vCPUs (AMD EPYC).", "phono3py and FourPhonon, phonon Boltzmann transport with three-phonon scattering and randomly sampled four-phonon processes, after a fit of force constants to given forces (18 atoms, 405 three-phonon q-points): 2.4 min on 16 vCPUs (AMD EPYC).", "Together these used 34 vCPU-hours."]}}